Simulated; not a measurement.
{"formula": "MoCrCo", "space_group": "Imma", "property": "Bader charges", "method": {"name": "r²SCAN, with Bader's analysis of the density", "program": "our DFT code", "known_error": "In our tests on over 100 crystals, our DFT code's and VASP's mean charges of an element differed by 0.01 e in the median, and by about 0.3 e at most, in perchlorates, where our DFT code's match a calculation with all the electrons."}, "notes": ["A Bader charge is not an oxidation state: in a salt it's usually smaller, and in an alloy it also counts how the atoms share the space.", "Our own script averages the atoms' charges, and gives any maximum of the density on a bond between two like atoms of a non-metal or metalloid to those atoms.", "Electrons between the atoms, as in an electride, count as an atom's unless the density has a maximum there.", "The remaining notes are on the crystal's structure and ground state.", "r²SCAN puts the magnetic metals Cr, Fe and Co too low in energy beside many of their compounds, so one that has been made can seem unstable, most of all where that element is among its competing phases.", "r²SCAN can give a metal moments that are too large, or that the real one lacks, and can choose the wrong order."], "caution": "The crystal's structure or ground state is in some doubt; see the notes after the results.", "structure": {"cell": {"a": 4.615, "b": 4.839, "c": 6.707}, "sites": [["Mo", "4e", 0, 0.25, 0.6253], ["Cr", "4c", 0.25, 0.25, 0.25], ["Co", "4a", 0, 0, 0]], "relaxed_in": "r²SCAN", "starting_structure": "a calculated one from the Alexandria database"}, "values": {"mean_charges_e": {"Mo": 0.32, "Cr": 0.26, "Co": -0.58}, "mean_basin_volumes_Å3": {"Mo": 15.0, "Cr": 10.5, "Co": 11.9}}, "ground_state": {"method": "r²SCAN", "program": "our DFT code", "energy_above_hull_meV_per_atom": 171, "magnetic_order": "antiferromagnetic"}, "notes_on_the_results": {"notes": ["The remaining notes are on the crystal's structure and ground state.", "In its magnetic order, a distortion strains the crystal by up to 0.3%, which is averaged out in the structure that is given."]}, "run_times": {"this_property": ["Our DFT code, r²SCAN single point with Bader charges (6 atoms, 1,210 k-points, spin-polarised): 1.8 min on 16 vCPUs (AMD EPYC)."]}}